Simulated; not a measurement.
{"formula": "SiP2", "space_group": "Pa-3", "property": "surface energy and work function", "of": {"face": "(1 0 0)", "termination": "P, with Si at 0.62 Å beneath it as cut"}, "method": {"name": "r²SCAN on a slab", "program": "dft", "known_error": "In our r²SCAN tests, work functions were 0.2 eV too low on average and up to 0.7 (37 faces of 16 crystals), and five elements' mean surface energies within 21% of measurement; compounds' are untested."}, "notes": ["The surface stress is rough: in our test on one face of a metal, it went from 0.8 to 1.9 N/m with the mesh and the thickness.", "The cut breaks 12.2 Si–P (2.41 Å) bonds per nm², for the two new faces together.", "The slab is bare and stoichiometric. A learned potential (PET-OMat) chose its cut and starting positions, from which r²SCAN relaxed it. A reconstruction may have been missed, and no other thickness was tried.", "The remaining notes are on the crystal's structure and ground state.", "A real form can lie above another if it is made at high pressure or temperature. DFT can also misrank two forms, as r²SCAN puts rutile above anatase, and hcp Co above bcc."], "caution": "The crystal's structure or ground state is in some doubt; see the notes after the results.", "structure": {"cell": {"a": 5.725}, "sites": [["Si", "4a", 0, 0, 0], ["P", "8c", 0.3914, 0.3914, 0.3914]], "relaxed_in": "r²SCAN", "starting_structure": "a measured one from the Crystallography Open Database", "slab": {"atoms": 24, "thickness_A": 11.5, "surface_cell": {"a": 5.73, "b": 5.73, "gamma": 90.0}}}, "values": {"surface_energy_J_per_m2": 0.61, "work_function_eV": 5.07, "tensile_surface_stress_averaged_over_directions_N_per_m": 1.9, "outer_atoms_move_out_from_slab_middle_A": {"P": 0.14}}, "ground_state": {"method": "r²SCAN", "program": "dft", "energy_above_hull_meV_per_atom": 14, "magnetic_order": "none"}, "notes_on_the_results": {"notes": ["The remaining notes are on the crystal's structure and ground state.", "The crystal lies 14 meV per atom above another structure of this formula, one from the Materials Project in space group Pbam, whose strongest bonds, judged by their lengths, form layers."]}, "run_times": {"this_property": ["The learned potential PET-OMat, first guess at the structure, which DFT may not use (12 atoms): 7 s on 4 vCPUs (AMD EPYC).", "The learned potential PET-OMat, screening and relaxations of candidate slabs, 4 runs: from 86 s (at most 112 atoms, 1 face) to 4.0 min (at most 112 atoms, 8 faces) on 16 vCPUs, summing to 8.4 min.", "r²SCAN relaxation in a fixed cell, 6 runs (cell with vacuum): from 24 s (24 atoms, 49 k-points, 5 steps) to 3.0 min (96 atoms, 15 k-points, 7 steps) on 16 vCPUs (AMD EPYC), summing to 8.3 min.", "r²SCAN single point, 10 runs: from 14 s (12 atoms, 1,200 k-points) to 2.6 min (96 atoms, 28 k-points, cell with vacuum) on 16 vCPUs (AMD EPYC), summing to 8.6 min.", "r²SCAN single point (12 atoms, 980 k-points): 46 s on 4 vCPUs (AMD EPYC).", "Together these used 6.8 vCPU-hours.", "These runs were for 6 cuts of its faces together."]}}